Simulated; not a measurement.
{"formula": "MgNiO3", "space_group": "R-3", "property": "dielectric response", "method": {"name": "r²SCAN+U (U = 2.4 eV on Ni) perturbation theory, at 0 K", "program": "dft", "known_error": "In our tests against measurements, in r²SCAN without a U, electronic permittivities over 5, in transition metals' compounds, were typically 16% too high (12 crystals), and static ones under 20 in those compounds were 13% off (10, mostly measured at room temperature)."}, "notes": ["The indices and the reflectance, at normal incidence, hold well below the gap and above the vibrations, and the polarisability is by Clausius and Mossotti's relation. A single permittivity is a mean over directions, and the single index and the reflectance follow from the mean electronic permittivity. The principal indices are listed lowest first, and the birefringence is their spread.", "Tensors have x along a and y in the plane of a and b, and a Born tensor is that of the atom at its site's listed position, with a row for each direction of the field.", "The listed frequencies are harmonic, at Γ and transverse, with each degenerate set given once. Stability away from Γ wasn't calculated.", "The remaining notes are on the crystal's structure and ground state.", "In a compound of low-spin Fe, Co or Ni without moments, the gap in r²SCAN+U can be too wide as well as too narrow."], "values": {"static_permittivity": 11.0, "electronic_permittivity": 6.97, "ionic_permittivity": 4.06, "refractive_index": 2.64, "principal_refractive_indices": [2.368, 2.767, 2.767], "birefringence": 0.399, "reflectance_below_the_gap": 0.203, "electronic_polarisability_Å3_per_formula_unit": 7.38, "static_permittivity_tensor": [[11.4, 0, 0], [0, 11.4, 0], [0, 0, 10.3]], "electronic_permittivity_tensor": [[7.66, 0, 0], [0, 7.66, 0], [0, 0, 5.61]], "born_charges_e": [{"site": "Mg", "mean": 2.41, "tensor": [[2.15, 0.46, 0], [-0.46, 2.15, 0], [0, 0, 2.91]]}, {"site": "Ni", "mean": 2.29, "tensor": [[2.96, 0.04, 0], [-0.04, 2.96, 0], [0, 0, 0.95]]}, {"site": "O", "mean": -1.57, "tensor": [[-1.78, -0.49, 0.55], [-0.16, -1.63, -0.52], [0.35, -0.28, -1.29]]}], "infrared_active_frequencies_cm-1": [311, 316, 410, 416, 574, 603, 640, 652], "permittivity_that_each_adds": [1.04, 0.75, 0.15, 0.26, 0.89, 0.01, 0.72, 0.24], "other_optical_frequencies_cm-1": [281, 313, 345, 364, 430, 453, 541, 579, 663, 692], "highest_polar_longitudinal_frequency_cm-1": 709}, "structure": {"cell": {"a": 4.879, "c": 13.52}, "sites": [["Mg", "6c", 0, 0, 0.1393], ["Ni", "6c", 0, 0, 0.3396], ["O", "18f", 0.0182, 0.3778, 0.923]], "relaxed_in": "r²SCAN+U (U = 2.4 eV on Ni)", "starting_structure": "a guess, made by putting other elements into another crystal's structure, and relaxing or resizing it with learned potentials"}, "ground_state": {"method": "r²SCAN+U", "program": "dft", "energy_above_hull_meV_per_atom": 78, "magnetic_order": "none"}, "notes_on_the_results": {"notes": ["Of the 4.06 that the ions add to the mean permittivity, 1.04 comes from the vibration at 311 cm⁻¹ (kinetic energy 57% Mg and 41% O), 0.89 from that at 574 cm⁻¹ (76% O and 23% Ni) and 0.75 from that at 316 cm⁻¹ (73% Mg and 19% Ni). The polar vibrations' mean frequency, weighted by what each adds and taken over inverse squares, is 397 cm⁻¹.", "The lowest optical vibration's kinetic energy is 77% Mg and 14% Ni, and the highest one's 98% O.", "The structure's symmetry forbids piezoelectricity."]}, "run_times": {"this_property": ["r²SCAN+U DFPT Γ-point phonons, permittivity and Born charges with their ground state (10 atoms, 196 k-points, 256-point k-mesh for the field's response in a reduced basis): 4.2 min on 16 vCPUs (AMD EPYC)."]}}